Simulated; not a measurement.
{"formula": "SrCu3Ge2", "space_group": "C2/m", "property": "plasma frequency and Fermi velocity", "method": {"name": "r²SCAN", "program": "The DFT code and BoltzTraP2 26.3.1", "known_error": "In our tests on 28 metals, its plasma frequencies missed the measured ones by 13% in the median and were mostly too high, most of all in the magnets Fe and FeSn, at 1.7 and 2.6 times the measured."}, "notes": ["BoltzTraP2 interpolated the bands from 2017 irreducible k-points. The sums over the Fermi surface are at 300 K, without spin–orbit coupling. The plasma frequency is Drude's, unscreened. All electrons are taken to have one mean free path λ, which isn't calculated. Correlations that make electrons heavier are left out."], "structure": {"cell": {"a": 15.727, "b": 4.081, "c": 7.242, "beta": 114.13}, "sites": [["Sr", "4i", 0.1513, 0, 0.072], ["Cu", "4i", 0.0307, 0, 0.37], ["Cu", "4i", 0.3117, 0, 0.5465], ["Cu", "4i", 0.4138, 0, 0.3594], ["Ge", "4i", 0.1841, 0, 0.6565], ["Ge", "4i", 0.4773, 0, 0.8053]], "relaxed_in": "r²SCAN", "starting_structure": "a calculated one from the Alexandria database"}, "values": {"plasma_frequency_eV": 4.37, "rms_fermi_velocity_1e5_m_per_s": 5.6, "resistivity_times_mean_free_path_1e-16_ohm_m2": 15.4, "lowest_plasma_frequency_eV": 2.95, "highest_plasma_frequency_eV": 6.01, "resistivity_times_mean_free_path_along_best_axis_1e-16_ohm_m2": 8.53, "resistivity_times_mean_free_path_along_worst_axis_1e-16_ohm_m2": 31.3}, "ground_state": {"method": "r²SCAN", "program": "dft", "energy_above_hull_meV_per_atom": 56, "magnetic_order": "none"}, "notes_on_the_results": {"notes": ["The plasma frequency is 6.01 eV along b, 3.54 at 8° from a and 2.95 at 8° from the normal to the ab plane, with a root mean square of 4.37. On their own k-mesh, these sums have 0.41 states per eV and atom at the Fermi level.", "The resistivity times λ is 8.53 × 10⁻¹⁶ Ω m² along b, 21.9 at 8° from a and 31.3 at 8° from the normal to the ab plane, with a harmonic mean of 15.4."]}, "run_times": {"this_property": ["r²SCAN single point with band energies, 9 runs (12 atoms, 240 k-points): from 11 s (bands at 112 k-points) to 52 s (bands at 320 k-points) on 16 vCPUs, summing to 4.1 min.", "BoltzTraP2, band interpolation and Boltzmann transport, 4 runs (12 atoms, 7 bands): from 4 s (112 irreducible k-points) to 19 s (2,017 irreducible k-points) on 4 vCPUs (Intel Xeon), summing to 37 s.", "Together these used 68 vCPU-minutes."]}}